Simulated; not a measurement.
{"formula": "SrTe", "space_group": "Fm-3m", "property": "a first look at the mean thermal expansion and, from orthorhombic up, each axis's", "method": {"name": "quasi-harmonic phonons in a learned potential, starting from the crystal as relaxed in r²SCAN+rVV10", "program": "the learned potential PET-OMAD", "settings": {"potential": "PET-OMAD"}, "run_in": "PET-OMAD", "by_quantity": ["bulk modulus: PET-OMAD, Reuss's bound at 300 K, on a structure that the potential relaxed and DFT didn't", "Grüneisen parameter, linear thermal expansion: PET-OMAD, quasi-harmonic to first order, on a structure that the potential relaxed and DFT didn't, at 300 K", "heat capacity: PET-OMAD, quasi-harmonic to first order, at constant pressure, on a structure that the potential relaxed and DFT didn't, at 300 K", "mean linear thermal expansion: PET-OMAD, quasi-harmonic to first order, on a structure that the potential relaxed and DFT didn't"], "in_general": "The potential, not DFT, relaxes the crystal, whose phonons are calculated with it pulled and pushed. Grüneisen's relation gives the expansion, at the volume of 0 K. A potential's phonons can change erratically with strain. Which axis expands most is often wrong. The potential gives the forces and stresses. Our own scripts relax the crystal and take its compliance and force constants by finite differences, phonopy interpolates those, and the scripts sum over the modes.", "caveats": ["This first-order formula was chosen here over the full quasi-harmonic one because it matched measured expansions better, and this crystal may have been among those compared."]}, "values": {"mean_linear_thermal_expansion_at_300_K_by_a_learned_potential_in_10⁻⁶/K": 17.2, "mean_linear_thermal_expansion_from_300_to_1000_K_by_a_learned_potential_in_10⁻⁶/K": 17.5, "mean_Grüneisen_parameter_at_300_K_by_a_learned_potential": 1.56, "thermal_pressure_coefficient_at_300_K_by_a_learned_potential_in_MPa/K": 1.76, "Reuss_bulk_modulus_at_300_K_by_a_learned_potential_in_GPa": "33.6 (and 34.1 at 0 K without vibrations)", "heat_capacity_at_constant_pressure_at_300_K_by_a_learned_potential_in_J/(K·mol_of_atoms)": 25.1, "thermal_expansion_along_a_at_300_K_by_a_learned_potential_in_10⁻⁶/K": 17.2, "thermal_expansion_along_b_at_300_K_by_a_learned_potential_in_10⁻⁶/K": 17.2, "thermal_expansion_along_c_at_300_K_by_a_learned_potential_in_10⁻⁶/K": 17.2}, "structure": {"cell": {"a": 6.666}, "sites": [["Sr", "4a", 0, 0, 0], ["Te", "4b", 0.5, 0.5, 0.5]], "relaxed_in": "r²SCAN+rVV10", "starting_structure": "a calculated one from the Materials Project"}, "notes_on_the_results": {"notes": ["Thermal expansion, quasi-harmonic to first order, in the learned potential PET-OMAD, which learned PBEsol. The potential itself relaxed the crystal, to 36.07 Å³ per atom, and every value here is for that structure, which DFT didn't relax. The phonons are on a dense mesh, with the crystal pulled and pushed a little. It leaves out electrons, spins, defects, melting and other changes of phase, and any anharmonicity beyond the modes' shift with strain.", "At 300 K the mean linear coefficient is 17.2 × 10⁻⁶/K. The mean coefficient is 14.5 at 100 K, 16.8 at 200 K, 17.4 at 400 K, 17.5 at 500 K, 17.6 at 700 K and 17.6 at 1000 K, and averages 17.5 from 300 to 1000 K. The modes and the stiffness are kept as at 0 K, so a real crystal's coefficient usually rises further when hot.", "At 300 K the coefficient is the mean Grüneisen parameter, 1.56, times the heat capacity, 1.12 J/(K cm³), over three times the bulk modulus, 33.9 GPa by Reuss's bound, all at the volume that zero-point motion gives at 0 K. The first two multiply to the thermal pressure coefficient, by which the pressure rises at fixed volume: 1.76 MPa/K.", "The lowest third of the modes, at 59 cm⁻¹ on average and with 63% of their kinetic energy on Te, have a Grüneisen parameter of 0.78, and add 2.9 × 10⁻⁶/K to the mean coefficient. For the middle third (98 cm⁻¹, 57% on Te) those are 1.88 and 6.9, and for the highest (128 cm⁻¹, 70% on Sr) 2.04 and 7.4.", "Zero-point motion changes the static crystal's volume by +0.40%, and warming to 300 K by a further +1.23%. That takes the bulk modulus from the static crystal's 34.1 GPa to 33.6. The heat capacity at 300 K is 24.5 J/(K·mol of atoms) at constant volume, and 25.1 at constant pressure."]}, "run_times": {"this_calculation": ["The learned potential PET-OMAD, relaxation (2 atoms): 10 s on 4 vCPUs (AMD EPYC).", "The learned potential PET-OMAD, relaxation, and quasi-harmonic phonons in supercells (2-atom unit cell): 31 s on 4 vCPUs (AMD EPYC).", "Together these used 2.7 vCPU-minutes."]}}